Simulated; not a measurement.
{"material": "amorphous Er₀.₅Ga₀.₅O₀.₉₁N₀.₃₉ on 4H-SiC", "family": "amorphous insulators on GaN and silicon carbide", "design": {"channel": "4H-SiC", "host": "Er", "guest": "Ga", "share": 0.5, "nitrogen": 0.3}, "what": "one periodic stack of amorphous Er₀.₅Ga₀.₅O₀.₉₁N₀.₃₉ and 4H-SiC(0001), with two interfaces", "formula": "Er24Ga24C120H24N22O51Si120", "method": "Quenched from the melt with the learned potential PET-MAD, and partly relaxed in r²SCAN (our DFT code) with the channel's inner planes held. The barriers use this stack's line-up, HSE06 edges for the channel, and dielectric-dependent PBE0 edges for the vibrating glass. The channel is two mirrored halves, whose backs are capped with hydrogen and face each other across a gap.", "check_against_measurements": {"summary": "Barriers for holes were compared with 18 photoemission values from three groups, mostly of simple oxides on GaN. A change of insulator within one group's values was 0.63 eV off, against 1.03 eV for predicting no change, but among the metal oxides alone it was hardly better than predicting no change. Barriers for electrons failed the same check (1.6 eV off, no better than no change), and oxynitrides, the interface's own dipole and the other properties are unchecked.", "properties": {"barrier for holes": {"bar": "missed, with an error in a change of 0.63 eV, where 0.5 was allowed and predicting no change gives 1.03", "least_change_taken_as_resolved": "0.65 eV"}}, "failed": {"barrier for electrons": "an error in a change of 1.63 eV, against a bar of 0.50 and 1.60 for predicting no change"}}, "known_limit": "Against 12 measured cases on GaN and SiC, ten of this method's conduction edges were within about 0.8 eV, as often high as low. MgO's was about 3 eV too low, and that of an oxide of Al and Ti 1.5 eV too high. So a change in the barrier for electrons between insulators was no better than predicting none. Where our DFT code holds a lanthanide's 4f shell in the core, it uses pslibrary's PAW files with an added f projector. That projector was set by agreement with VASP, so a repeat in VASP isn't wholly independent.", "caveats": ["The learned potential treated Er as Y. DFT has Er with its 4f shell in the core, so the edges leave out any 4f levels.", "By our own rule, a cell is partly crystallised if its cations' strongest Bragg peak is over half a perfect crystal's. Glassy ones have 0.15 to 0.4 of it, and some lie between.", "The hybrid's gaps of these glasses can miss those of real films by about 2 eV either way. Silica's is 9.9 eV against a measured 8.9 (Afanas'ev and Stesmans, 2000), and MgO's barriers on GaN are 2.3 eV for holes and 0.1 for electrons, against a measured 1.2 and 2.8 (Supardan and colleagues, 2019)."], "quench_ps": 13.8, "partly_crystallised": false, "strongest_bragg_peak_of_the_cations": 0.163, "barriers_ev": {"electrons": -0.653, "holes": 1.233}, "r2scan_gap_at_one_k_point_ev": 0.563, "largest_force_left_ev_angstrom": 0.079, "structure_from_learned_potential": {"lattice_angstrom": [[9.228, 5.328, 0.0], [-9.228, 5.328, 0.0], [0.0, 0.0, 47.35]], "sites_fractional": [["Si", 0.0019, 0.507, 0.58], ["Si", 0.1662, 0.8384, 0.5778], ["Si", 0.0016, 0.0058, 0.5794], ["Si", 0.1706, 0.3441, 0.5796], ["Si", 0.3398, 0.6758, 0.581], ["Si", 0.3325, 0.1728, 0.5803], ["Si", 0.5034, 0.5092, 0.5788], ["Si", 0.6718, 0.8402, 0.5783], ["Si", 0.4988, 0.0051, 0.5796], ["Si", 0.6658, 0.3387, 0.5772], ["Si", 0.8367, 0.6742, 0.5783], ["Si", 0.8341, 0.1716, 0.5794], ["C", 0.1689, 0.6712, 0.5663], ["C", 0.3334, 0.0058, 0.5659], ["C", 0.1671, 0.1732, 0.5664], ["C", 0.3365, 0.5077, 0.5658], ["C", 0.5043, 0.841, 0.5658], ["C", 0.4994, 0.3383, 0.5655], ["C", 0.67, 0.6731, 0.5653], ["C", 0.8366, 0.007, 0.5657], ["C", 0.6669, 0.1709, 0.5658], ["C", 0.835, 0.5053, 0.5656], ["C", 0.0012, 0.8399, 0.5649], ["C", 0.0009, 0.3395, 0.5664], ["Si", 0.167, 0.6669, 0.5262], ["Si", 0.3334, 0.0011, 0.5259], ["Si", 0.1668, 0.1678, 0.5262], ["Si", 0.3337, 0.5013, 0.526], ["Si", 0.5004, 0.8344, 0.526], ["Si", 0.4993, 0.3338, 0.5257], ["Si", 0.667, 0.6676, 0.5255], ["Si", 0.834, 0.0014, 0.5258], ["Si", 0.6665, 0.1669, 0.5258], ["Si", 0.8339, 0.5009, 0.5256], ["Si", 0.0002, 0.8346, 0.5254], ["Si", 0.0002, 0.3346, 0.5261], ["C", 0.1667, 0.5, 0.5124], ["C", 0.3333, 0.8333, 0.5124], ["C", 0.1667, 1.0, 0.5124], ["C", 0.3333, 0.3333, 0.5124], ["C", 0.5, 0.6667, 0.5124], ["C", 0.5, 0.1667, 0.5124], ["C", 0.6667, 0.5, 0.5124], ["C", 0.8333, 0.8333, 0.5124], ["C", 0.6667, 1.0, 0.5124], ["C", 0.8333, 0.3333, 0.5124], ["C", 0.0, 0.6667, 0.5124], ["C", 0.0, 0.1667, 0.5124], ["Si", 0.1667, 0.5, 0.4724], ["Si", 0.3333, 0.8333, 0.4724], ["Si", 0.1667, 1.0, 0.4724], ["Si", 0.3333, 0.3333, 0.4724], ["Si", 0.5, 0.6667, 0.4724], ["Si", 0.5, 0.1667, 0.4724], ["Si", 0.6667, 0.5, 0.4724], ["Si", 0.8333, 0.8333, 0.4724], ["Si", 0.6667, 1.0, 0.4724], ["Si", 0.8333, 0.3333, 0.4724], ["Si", 0.0, 0.6667, 0.4724], ["Si", 0.0, 0.1667, 0.4724], ["C", 0.1667, 0.6667, 0.4591], ["C", 0.3333, 0.0, 0.4591], ["C", 0.1667, 0.1667, 0.4591], ["C", 0.3333, 0.5, 0.4591], ["C", 0.5, 0.8333, 0.4591], ["C", 0.5, 0.3333, 0.4591], ["C", 0.6667, 0.6667, 0.4591], ["C", 0.8333, 0.0, 0.4591], ["C", 0.6667, 0.1667, 0.4591], ["C", 0.8333, 0.5, 0.4591], ["C", 0.0, 0.8333, 0.4591], ["C", 0.0, 0.3333, 0.4591], ["Si", 0.1667, 0.6667, 0.4192], ["Si", 0.3333, 0.0, 0.4192], ["Si", 0.1667, 0.1667, 0.4192], ["Si", 0.3333, 0.5, 0.4192], ["Si", 0.5, 0.8333, 0.4192], ["Si", 0.5, 0.3333, 0.4192], ["Si", 0.6667, 0.6667, 0.4192], ["Si", 0.8333, 0.0, 0.4192], ["Si", 0.6667, 0.1667, 0.4192], ["Si", 0.8333, 0.5, 0.4192], ["Si", 0.0, 0.8333, 0.4192], ["Si", 0.0, 0.3333, 0.4192], ["C", 1.0, 0.5, 0.4061], ["C", 0.1667, 0.8333, 0.4061], ["C", 0.0, 0.0, 0.4061], ["C", 0.1667, 0.3333, 0.4061], ["C", 0.3333, 0.6667, 0.4061], ["C", 0.3333, 0.1667, 0.4061], ["C", 0.5, 0.5, 0.4061], ["C", 0.6667, 0.8333, 0.4061], ["C", 0.5, 1.0, 0.4061], ["C", 0.6667, 0.3333, 0.4061], ["C", 0.8333, 0.6667, 0.4061], ["C", 0.8333, 0.1667, 0.4061], ["Si", 1.0, 0.5, 0.3661], ["Si", 0.1667, 0.8333, 0.3661], ["Si", 0.0, 0.0, 0.3661], ["Si", 0.1667, 0.3333, 0.3661], ["Si", 0.3333, 0.6667, 0.3661], ["Si", 0.3333, 0.1667, 0.3661], ["Si", 0.5, 0.5, 0.3661], ["Si", 0.6667, 0.8333, 0.3661], ["Si", 0.5, 1.0, 0.3661], ["Si", 0.6667, 0.3333, 0.3661], ["Si", 0.8333, 0.6667, 0.3661], ["Si", 0.8333, 0.1667, 0.3661], ["C", 0.1667, 0.6667, 0.3527], ["C", 0.3333, 0.0, 0.3527], ["C", 0.1667, 0.1667, 0.3527], ["C", 0.3333, 0.5, 0.3527], ["C", 0.5, 0.8333, 0.3527], ["C", 0.5, 0.3333, 0.3527], ["C", 0.6667, 0.6667, 0.3527], ["C", 0.8333, 0.0, 0.3527], ["C", 0.6667, 0.1667, 0.3527], ["C", 0.8333, 0.5, 0.3527], ["C", 0.0, 0.8333, 0.3527], ["C", 0.0, 0.3333, 0.3527], ["H", 0.1667, 0.6667, 0.3301], ["H", 0.3333, 0.0, 0.3301], ["H", 0.1667, 0.1667, 0.3301], ["H", 0.3333, 0.5, 0.3301], ["H", 0.5, 0.8333, 0.3301], ["H", 0.5, 0.3333, 0.3301], ["H", 0.6667, 0.6667, 0.3301], ["H", 0.8333, 0.0, 0.3301], ["H", 0.6667, 0.1667, 0.3301], ["H", 0.8333, 0.5, 0.3301], ["H", 0.0, 0.8333, 0.3301], ["H", 0.0, 0.3333, 0.3301], ["Si", 0.9948, 0.4917, 0.9991], ["Si", 0.1666, 0.8313, 0.0004], ["Si", 0.9993, 0.9988, 0.9992], ["Si", 0.1666, 0.3304, 0.9971], ["Si", 0.3335, 0.668, 0.9974], ["Si", 0.3317, 0.1666, 0.9969], ["Si", 0.501, 0.5037, 0.0072], ["Si", 0.6624, 0.8333, 0.9975], ["Si", 0.501, 0.0028, 0.0001], ["Si", 0.6697, 0.3383, 0.0033], ["Si", 0.8326, 0.6657, 0.9978], ["Si", 0.8361, 0.164, 0.9988], ["C", 0.1642, 0.6619, 0.0126], ["C", 0.3341, 0.0019, 0.0132], ["C", 0.1671, 0.1657, 0.0127], ["C", 0.3322, 0.5003, 0.0122], ["C", 0.4991, 0.8346, 0.0129], ["C", 0.498, 0.3332, 0.0128], ["C", 0.6684, 0.669, 0.0134], ["C", 0.8312, 0.9966, 0.013], ["C", 0.6688, 0.1685, 0.013], ["C", 0.8347, 0.5031, 0.014], ["C", 0.999, 0.8318, 0.013], ["C", 0.0011, 0.3308, 0.0131], ["Si", 0.1663, 0.6658, 0.0524], ["Si", 0.3327, 0.0001, 0.0527], ["Si", 0.1661, 0.1658, 0.0522], ["Si", 0.3319, 0.5001, 0.0531], ["Si", 0.4998, 0.8339, 0.0525], ["Si", 0.4992, 0.3322, 0.0538], ["Si", 0.6681, 0.6684, 0.0536], ["Si", 0.8332, 0.9997, 0.0525], ["Si", 0.6676, 0.1669, 0.0532], ["Si", 0.8343, 0.5011, 0.0534], ["Si", 0.9999, 0.8332, 0.0526], ["Si", 0.0004, 0.3324, 0.0525], ["C", 0.1667, 0.5, 0.0664], ["C", 0.3333, 0.8333, 0.0664], ["C", 0.1667, 1.0, 0.0664], ["C", 0.3333, 0.3333, 0.0664], ["C", 0.5, 0.6667, 0.0664], ["C", 0.5, 0.1667, 0.0664], ["C", 0.6667, 0.5, 0.0664], ["C", 0.8333, 0.8333, 0.0664], ["C", 0.6667, 1.0, 0.0664], ["C", 0.8333, 0.3333, 0.0664], ["C", 0.0, 0.6667, 0.0664], ["C", 0.0, 0.1667, 0.0664], ["Si", 0.1667, 0.5, 0.1064], ["Si", 0.3333, 0.8333, 0.1064], ["Si", 0.1667, 1.0, 0.1064], ["Si", 0.3333, 0.3333, 0.1064], ["Si", 0.5, 0.6667, 0.1064], ["Si", 0.5, 0.1667, 0.1064], ["Si", 0.6667, 0.5, 0.1064], ["Si", 0.8333, 0.8333, 0.1064], ["Si", 0.6667, 1.0, 0.1064], ["Si", 0.8333, 0.3333, 0.1064], ["Si", 0.0, 0.6667, 0.1064], ["Si", 0.0, 0.1667, 0.1064], ["C", 0.1667, 0.6667, 0.1197], ["C", 0.3333, 0.0, 0.1197], ["C", 0.1667, 0.1667, 0.1197], ["C", 0.3333, 0.5, 0.1197], ["C", 0.5, 0.8333, 0.1197], ["C", 0.5, 0.3333, 0.1197], ["C", 0.6667, 0.6667, 0.1197], ["C", 0.8333, 0.0, 0.1197], ["C", 0.6667, 0.1667, 0.1197], ["C", 0.8333, 0.5, 0.1197], ["C", 0.0, 0.8333, 0.1197], ["C", 0.0, 0.3333, 0.1197], ["Si", 0.1667, 0.6667, 0.1595], ["Si", 0.3333, 0.0, 0.1595], ["Si", 0.1667, 0.1667, 0.1595], ["Si", 0.3333, 0.5, 0.1595], ["Si", 0.5, 0.8333, 0.1595], ["Si", 0.5, 0.3333, 0.1595], ["Si", 0.6667, 0.6667, 0.1595], ["Si", 0.8333, 0.0, 0.1595], ["Si", 0.6667, 0.1667, 0.1595], ["Si", 0.8333, 0.5, 0.1595], ["Si", 0.0, 0.8333, 0.1595], ["Si", 0.0, 0.3333, 0.1595], ["C", 1.0, 0.5, 0.1727], ["C", 0.1667, 0.8333, 0.1727], ["C", 0.0, 0.0, 0.1727], ["C", 0.1667, 0.3333, 0.1727], ["C", 0.3333, 0.6667, 0.1727], ["C", 0.3333, 0.1667, 0.1727], ["C", 0.5, 0.5, 0.1727], ["C", 0.6667, 0.8333, 0.1727], ["C", 0.5, 1.0, 0.1727], ["C", 0.6667, 0.3333, 0.1727], ["C", 0.8333, 0.6667, 0.1727], ["C", 0.8333, 0.1667, 0.1727], ["Si", 1.0, 0.5, 0.2127], ["Si", 0.1667, 0.8333, 0.2127], ["Si", 0.0, 0.0, 0.2127], ["Si", 0.1667, 0.3333, 0.2127], ["Si", 0.3333, 0.6667, 0.2127], ["Si", 0.3333, 0.1667, 0.2127], ["Si", 0.5, 0.5, 0.2127], ["Si", 0.6667, 0.8333, 0.2127], ["Si", 0.5, 1.0, 0.2127], ["Si", 0.6667, 0.3333, 0.2127], ["Si", 0.8333, 0.6667, 0.2127], ["Si", 0.8333, 0.1667, 0.2127], ["C", 0.1667, 0.6667, 0.226], ["C", 0.3333, 0.0, 0.226], ["C", 0.1667, 0.1667, 0.226], ["C", 0.3333, 0.5, 0.226], ["C", 0.5, 0.8333, 0.226], ["C", 0.5, 0.3333, 0.226], ["C", 0.6667, 0.6667, 0.226], ["C", 0.8333, 0.0, 0.226], ["C", 0.6667, 0.1667, 0.226], ["C", 0.8333, 0.5, 0.226], ["C", 0.0, 0.8333, 0.226], ["C", 0.0, 0.3333, 0.226], ["H", 0.1667, 0.6667, 0.2486], ["H", 0.3333, 0.0, 0.2486], ["H", 0.1667, 0.1667, 0.2486], ["H", 0.3333, 0.5, 0.2486], ["H", 0.5, 0.8333, 0.2486], ["H", 0.5, 0.3333, 0.2486], ["H", 0.6667, 0.6667, 0.2486], ["H", 0.8333, 0.0, 0.2486], ["H", 0.6667, 0.1667, 0.2486], ["H", 0.8333, 0.5, 0.2486], ["H", 0.0, 0.8333, 0.2486], ["H", 0.0, 0.3333, 0.2486], ["O", 0.8279, 0.1762, 0.6143], ["Ga", 0.3444, 0.8462, 0.9497], ["O", 0.3372, 0.6348, 0.686], ["Er", 0.1331, 0.1826, 0.6441], ["N", 0.8682, 0.8839, 0.7285], ["N", 0.038, 0.1771, 0.9067], ["Ga", 0.006, 0.68, 0.6341], ["Er", 0.4672, 0.4564, 0.8663], ["N", 0.5446, 0.8541, 0.7302], ["Er", 0.3108, 0.9867, 0.6445], ["Ga", 0.9399, 0.2361, 0.7402], ["N", 0.8253, 0.6626, 0.9622], ["Er", 0.1764, 0.5138, 0.8287], ["Er", 0.53, 0.8516, 0.6401], ["N", 0.3404, 0.6771, 0.9621], ["Ga", 0.8212, 0.3311, 0.6295], ["O", 0.0247, 0.638, 0.895], ["Er", 0.4984, 0.7157, 0.928], ["Ga", 0.4031, 0.8426, 0.7026], ["Ga", 0.9086, 0.8527, 0.7657], ["N", 0.3323, 0.1801, 0.6169], ["O", 0.4464, 0.4049, 0.7214], ["O", 0.8256, 0.8662, 0.7985], ["Er", 0.2903, 0.2953, 0.9273], ["O", 0.3842, 0.8389, 0.9118], ["Er", 0.0148, 0.0948, 0.8142], ["O", 0.5071, 0.0158, 0.9652], ["N", 0.546, 0.2135, 0.7164], ["O", 0.6889, 0.8464, 0.613], ["Ga", 0.1726, 0.9974, 0.9479], ["O", 0.5938, 0.0619, 0.8641], ["Ga", 0.4227, 0.2581, 0.6948], ["O", 0.5158, 0.5402, 0.7861], ["Er", 0.3803, 0.7581, 0.7665], ["O", 0.6974, 0.3849, 0.7657], ["O", 0.9979, 0.0048, 0.6144], ["O", 0.1026, 0.6858, 0.8412], ["O", 0.1051, 0.9946, 0.7827], ["O", 0.3187, 0.9738, 0.8376], ["O", 0.9718, 0.7162, 0.764], ["O", 0.3271, 0.5559, 0.7419], ["O", 0.1351, 0.3273, 0.7993], ["O", 0.4405, 0.5069, 0.9094], ["O", 0.9598, 0.4719, 0.9655], ["O", 0.1678, 0.6314, 0.7882], ["Ga", 0.5049, 0.9974, 0.8298], ["Ga", 0.7327, 0.9344, 0.7123], ["Er", 0.9402, 0.5014, 0.7692], ["N", 0.7816, 0.3269, 0.6687], ["Ga", 0.9309, 0.3151, 0.6893], ["N", 0.9905, 0.507, 0.6176], ["Ga", 0.2584, 0.0463, 0.7573], ["O", 0.9858, 0.0044, 0.6748], ["Er", 0.8684, 0.1925, 0.8796], ["O", 0.5479, 0.4042, 0.6667], ["N", 0.9998, 0.4318, 0.7243], ["O", 0.6598, 0.8084, 0.6773], ["O", 0.8164, 0.8524, 0.9072], ["O", 0.666, 0.548, 0.8407], ["O", 0.2761, 0.1433, 0.673], ["O", 0.6004, 0.1647, 0.807], ["Er", 0.5198, 0.6325, 0.7092], ["Er", 0.696, 0.2356, 0.9472], ["O", 0.0963, 0.2065, 0.7367], ["O", 0.1715, 0.357, 0.6141], ["Ga", 0.6151, 0.4003, 0.7337], ["O", 0.1712, 0.9825, 0.7227], ["N", 0.8309, 0.1613, 0.9632], ["O", 0.6629, 0.3404, 0.6129], ["O", 0.3482, 0.9468, 0.7713], ["Er", 0.1521, 0.8215, 0.8048], ["O", 0.3706, 0.2882, 0.8284], ["Ga", 0.4986, 0.3493, 0.6286], ["O", 0.5033, 0.8525, 0.8075], ["Ga", 0.8235, 0.8288, 0.9469], ["N", 0.4129, 0.2265, 0.8838], ["N", 0.3526, 0.6856, 0.6164], ["O", 0.5177, 0.5133, 0.6131], ["Ga", 0.0401, 0.0456, 0.7125], ["N", 0.4798, 0.9798, 0.6742], ["O", 0.3983, 0.5903, 0.8434], ["Er", 0.8341, 0.8359, 0.6452], ["O", 0.8427, 0.1212, 0.8326], ["O", 0.0038, 0.3921, 0.8586], ["O", 0.2273, 0.7452, 0.7235], ["O", 0.8539, 0.4291, 0.8136], ["N", 0.9982, 0.9974, 0.9624], ["Ga", 0.2932, 0.1307, 0.8528], ["N", 0.6556, 0.8155, 0.9623], ["Er", 0.9939, 0.648, 0.939], ["Ga", 0.9952, 0.1737, 0.9466], ["Ga", 0.0082, 0.9912, 0.8967], ["O", 0.8293, 0.2157, 0.7718], ["O", 0.0897, 0.0381, 0.8525], ["O", 0.1438, 0.7494, 0.6653], ["Ga", 0.7425, 0.4801, 0.677], ["O", 0.4043, 0.228, 0.7676], ["Er", 0.0218, 0.7507, 0.7077], ["N", 0.1701, 0.3289, 0.9619], ["O", 0.756, 0.5544, 0.7133], ["Ga", 0.1953, 0.5553, 0.7164], ["O", 0.8755, 0.6663, 0.6656], ["N", 0.174, 0.8347, 0.9642], ["Er", 0.3025, 0.369, 0.767], ["N", 0.751, 0.3061, 0.9004], ["O", 0.0879, 0.3344, 0.6705], ["N", 0.142, 0.9413, 0.9096], ["O", 0.4912, 0.0048, 0.6143], ["N", 0.3401, 0.1725, 0.961], ["N", 0.7985, 0.1358, 0.7097], ["Er", 0.5839, 0.1301, 0.7591], ["Ga", 0.8034, 0.2371, 0.8113], ["Er", 0.1901, 0.5366, 0.644], ["O", 0.1549, 0.8375, 0.6126], ["Er", 0.8928, 0.5164, 0.8616], ["O", 0.8514, 0.6871, 0.6128], ["Ga", 0.6365, 0.1489, 0.69], ["Er", 0.6061, 0.7114, 0.8169], ["Ga", 0.5695, 0.2008, 0.8843], ["Er", 0.5782, 0.3788, 0.8058], ["Er", 0.221, 0.8298, 0.8821]]}, "structure_after_r2scan": {"lattice_angstrom": [[9.228, 5.328, 0.0], [-9.228, 5.328, 0.0], [0.0, 0.0, 47.35]], "sites_fractional": [["Si", 0.0004, 0.5012, 0.5797], ["Si", 0.1651, 0.8342, 0.5778], ["Si", 0.9993, 1.0, 0.5796], ["Si", 0.1689, 0.3362, 0.5795], ["Si", 0.3365, 0.6693, 0.581], ["Si", 0.332, 0.1672, 0.5805], ["Si", 0.5021, 0.5034, 0.5793], ["Si", 0.6707, 0.8351, 0.5784], ["Si", 0.4984, 0.9999, 0.5797], ["Si", 0.6654, 0.3342, 0.5773], ["Si", 0.8358, 0.6695, 0.5779], ["Si", 0.8329, 0.166, 0.5791], ["C", 0.1672, 0.6672, 0.5663], ["C", 0.3331, 0.0012, 0.5661], ["C", 0.1661, 0.1674, 0.5666], ["C", 0.3349, 0.5021, 0.5662], ["C", 0.5026, 0.8356, 0.5662], ["C", 0.4989, 0.334, 0.5658], ["C", 0.6683, 0.6681, 0.5655], ["C", 0.8351, 0.0019, 0.5657], ["C", 0.6659, 0.1667, 0.5659], ["C", 0.834, 0.5009, 0.5656], ["C", 0.0004, 0.8358, 0.5649], ["C", 0.0005, 0.3345, 0.5664], ["Si", 0.1668, 0.6662, 0.5261], ["Si", 0.3334, 0.0004, 0.526], ["Si", 0.1665, 0.1666, 0.5262], ["Si", 0.3336, 0.5005, 0.5262], ["Si", 0.5002, 0.8335, 0.5261], ["Si", 0.4991, 0.333, 0.5258], ["Si", 0.6667, 0.6668, 0.5256], ["Si", 0.8338, 0.0005, 0.5257], ["Si", 0.6662, 0.1661, 0.5258], ["Si", 0.8338, 0.5002, 0.5256], ["Si", 0.0, 0.8341, 0.5254], ["Si", 0.0003, 0.3338, 0.526], ["C", 0.1667, 0.5, 0.5124], ["C", 0.3333, 0.8333, 0.5124], ["C", 0.1667, 1.0, 0.5124], ["C", 0.3333, 0.3333, 0.5124], ["C", 0.5, 0.6667, 0.5124], ["C", 0.5, 0.1667, 0.5124], ["C", 0.6667, 0.5, 0.5124], ["C", 0.8333, 0.8333, 0.5124], ["C", 0.6667, 1.0, 0.5124], ["C", 0.8333, 0.3333, 0.5124], ["C", 0.0, 0.6667, 0.5124], ["C", 0.0, 0.1667, 0.5124], ["Si", 0.1667, 0.5, 0.4724], ["Si", 0.3333, 0.8333, 0.4724], ["Si", 0.1667, 1.0, 0.4724], ["Si", 0.3333, 0.3333, 0.4724], ["Si", 0.5, 0.6667, 0.4724], ["Si", 0.5, 0.1667, 0.4724], ["Si", 0.6667, 0.5, 0.4724], ["Si", 0.8333, 0.8333, 0.4724], ["Si", 0.6667, 1.0, 0.4724], ["Si", 0.8333, 0.3333, 0.4724], ["Si", 0.0, 0.6667, 0.4724], ["Si", 0.0, 0.1667, 0.4724], ["C", 0.1667, 0.6667, 0.4591], ["C", 0.3333, 0.0, 0.4591], ["C", 0.1667, 0.1667, 0.4591], ["C", 0.3333, 0.5, 0.4591], ["C", 0.5, 0.8333, 0.4591], ["C", 0.5, 0.3333, 0.4591], ["C", 0.6667, 0.6667, 0.4591], ["C", 0.8333, 0.0, 0.4591], ["C", 0.6667, 0.1667, 0.4591], ["C", 0.8333, 0.5, 0.4591], ["C", 0.0, 0.8333, 0.4591], ["C", 0.0, 0.3333, 0.4591], ["Si", 0.1667, 0.6667, 0.4192], ["Si", 0.3333, 0.0, 0.4192], ["Si", 0.1667, 0.1667, 0.4192], ["Si", 0.3333, 0.5, 0.4192], ["Si", 0.5, 0.8333, 0.4192], ["Si", 0.5, 0.3333, 0.4192], ["Si", 0.6667, 0.6667, 0.4192], ["Si", 0.8333, 0.0, 0.4192], ["Si", 0.6667, 0.1667, 0.4192], ["Si", 0.8333, 0.5, 0.4192], ["Si", 0.0, 0.8333, 0.4192], ["Si", 0.0, 0.3333, 0.4192], ["C", 1.0, 0.5, 0.4061], ["C", 0.1667, 0.8333, 0.4061], ["C", 0.0, 0.0, 0.4061], ["C", 0.1667, 0.3333, 0.4061], ["C", 0.3333, 0.6667, 0.4061], ["C", 0.3333, 0.1667, 0.4061], ["C", 0.5, 0.5, 0.4061], ["C", 0.6667, 0.8333, 0.4061], ["C", 0.5, 1.0, 0.4061], ["C", 0.6667, 0.3333, 0.4061], ["C", 0.8333, 0.6667, 0.4061], ["C", 0.8333, 0.1667, 0.4061], ["Si", 1.0, 0.5, 0.3661], ["Si", 0.1667, 0.8333, 0.3661], ["Si", 0.0, 0.0, 0.3661], ["Si", 0.1667, 0.3333, 0.3661], ["Si", 0.3333, 0.6667, 0.3661], ["Si", 0.3333, 0.1667, 0.3661], ["Si", 0.5, 0.5, 0.3661], ["Si", 0.6667, 0.8333, 0.3661], ["Si", 0.5, 1.0, 0.3661], ["Si", 0.6667, 0.3333, 0.3661], ["Si", 0.8333, 0.6667, 0.3661], ["Si", 0.8333, 0.1667, 0.3661], ["C", 0.1667, 0.6667, 0.3527], ["C", 0.3333, 0.0, 0.3527], ["C", 0.1667, 0.1667, 0.3527], ["C", 0.3333, 0.5, 0.3527], ["C", 0.5, 0.8333, 0.3527], ["C", 0.5, 0.3333, 0.3527], ["C", 0.6667, 0.6667, 0.3527], ["C", 0.8333, 0.0, 0.3527], ["C", 0.6667, 0.1667, 0.3527], ["C", 0.8333, 0.5, 0.3527], ["C", 0.0, 0.8333, 0.3527], ["C", 0.0, 0.3333, 0.3527], ["H", 0.1667, 0.6667, 0.3301], ["H", 0.3333, 0.0, 0.3301], ["H", 0.1667, 0.1667, 0.3301], ["H", 0.3333, 0.5, 0.3301], ["H", 0.5, 0.8333, 0.3301], ["H", 0.5, 0.3333, 0.3301], ["H", 0.6667, 0.6667, 0.3301], ["H", 0.8333, 0.0, 0.3301], ["H", 0.6667, 0.1667, 0.3301], ["H", 0.8333, 0.5, 0.3301], ["H", 0.0, 0.8333, 0.3301], ["H", 0.0, 0.3333, 0.3301], ["Si", 0.9915, 0.4884, 0.9987], ["Si", 0.1668, 0.8292, 0.0005], ["Si", 0.9991, 0.9961, 0.9989], ["Si", 0.1662, 0.3299, 0.997], ["Si", 0.332, 0.6655, 0.9974], ["Si", 0.3296, 0.163, 0.9966], ["Si", 0.5007, 0.5038, 0.0063], ["Si", 0.6607, 0.8297, 0.9968], ["Si", 0.4995, 0.0008, 0.9992], ["Si", 0.667, 0.3355, 0.008], ["Si", 0.8316, 0.665, 0.9975], ["Si", 0.8375, 0.1614, 0.9982], ["C", 0.1617, 0.6586, 0.0123], ["C", 0.3342, 0.0006, 0.013], ["C", 0.1664, 0.1645, 0.0124], ["C", 0.3315, 0.4987, 0.0123], ["C", 0.4986, 0.8336, 0.0124], ["C", 0.4964, 0.3318, 0.0124], ["C", 0.6681, 0.6675, 0.0132], ["C", 0.8305, 0.9943, 0.0125], ["C", 0.6685, 0.1671, 0.0121], ["C", 0.8331, 0.5013, 0.0138], ["C", 0.9987, 0.8298, 0.0128], ["C", 0.9998, 0.3294, 0.0127], ["Si", 0.1659, 0.6648, 0.0523], ["Si", 0.3322, 0.9993, 0.0526], ["Si", 0.1657, 0.1652, 0.0521], ["Si", 0.3322, 0.5002, 0.0531], ["Si", 0.4993, 0.8334, 0.0522], ["Si", 0.4981, 0.3324, 0.0543], ["Si", 0.6678, 0.6683, 0.0533], ["Si", 0.8332, 0.9992, 0.0522], ["Si", 0.6677, 0.1662, 0.0536], ["Si", 0.8347, 0.5017, 0.0539], ["Si", 0.9997, 0.833, 0.0525], ["Si", 0.0008, 0.3322, 0.0523], ["C", 0.1667, 0.5, 0.0664], ["C", 0.3333, 0.8333, 0.0664], ["C", 0.1667, 1.0, 0.0664], ["C", 0.3333, 0.3333, 0.0664], ["C", 0.5, 0.6667, 0.0664], ["C", 0.5, 0.1667, 0.0664], ["C", 0.6667, 0.5, 0.0664], ["C", 0.8333, 0.8333, 0.0664], ["C", 0.6667, 1.0, 0.0664], ["C", 0.8333, 0.3333, 0.0664], ["C", 0.0, 0.6667, 0.0664], ["C", 0.0, 0.1667, 0.0664], ["Si", 0.1667, 0.5, 0.1064], ["Si", 0.3333, 0.8333, 0.1064], ["Si", 0.1667, 1.0, 0.1064], ["Si", 0.3333, 0.3333, 0.1064], ["Si", 0.5, 0.6667, 0.1064], ["Si", 0.5, 0.1667, 0.1064], ["Si", 0.6667, 0.5, 0.1064], ["Si", 0.8333, 0.8333, 0.1064], ["Si", 0.6667, 1.0, 0.1064], ["Si", 0.8333, 0.3333, 0.1064], ["Si", 0.0, 0.6667, 0.1064], ["Si", 0.0, 0.1667, 0.1064], ["C", 0.1667, 0.6667, 0.1197], ["C", 0.3333, 0.0, 0.1197], ["C", 0.1667, 0.1667, 0.1197], ["C", 0.3333, 0.5, 0.1197], ["C", 0.5, 0.8333, 0.1197], ["C", 0.5, 0.3333, 0.1197], ["C", 0.6667, 0.6667, 0.1197], ["C", 0.8333, 0.0, 0.1197], ["C", 0.6667, 0.1667, 0.1197], ["C", 0.8333, 0.5, 0.1197], ["C", 0.0, 0.8333, 0.1197], ["C", 0.0, 0.3333, 0.1197], ["Si", 0.1667, 0.6667, 0.1595], ["Si", 0.3333, 0.0, 0.1595], ["Si", 0.1667, 0.1667, 0.1595], ["Si", 0.3333, 0.5, 0.1595], ["Si", 0.5, 0.8333, 0.1595], ["Si", 0.5, 0.3333, 0.1595], ["Si", 0.6667, 0.6667, 0.1595], ["Si", 0.8333, 0.0, 0.1595], ["Si", 0.6667, 0.1667, 0.1595], ["Si", 0.8333, 0.5, 0.1595], ["Si", 0.0, 0.8333, 0.1595], ["Si", 0.0, 0.3333, 0.1595], ["C", 1.0, 0.5, 0.1727], ["C", 0.1667, 0.8333, 0.1727], ["C", 0.0, 0.0, 0.1727], ["C", 0.1667, 0.3333, 0.1727], ["C", 0.3333, 0.6667, 0.1727], ["C", 0.3333, 0.1667, 0.1727], ["C", 0.5, 0.5, 0.1727], ["C", 0.6667, 0.8333, 0.1727], ["C", 0.5, 1.0, 0.1727], ["C", 0.6667, 0.3333, 0.1727], ["C", 0.8333, 0.6667, 0.1727], ["C", 0.8333, 0.1667, 0.1727], ["Si", 1.0, 0.5, 0.2127], ["Si", 0.1667, 0.8333, 0.2127], ["Si", 0.0, 0.0, 0.2127], ["Si", 0.1667, 0.3333, 0.2127], ["Si", 0.3333, 0.6667, 0.2127], ["Si", 0.3333, 0.1667, 0.2127], ["Si", 0.5, 0.5, 0.2127], ["Si", 0.6667, 0.8333, 0.2127], ["Si", 0.5, 1.0, 0.2127], ["Si", 0.6667, 0.3333, 0.2127], ["Si", 0.8333, 0.6667, 0.2127], ["Si", 0.8333, 0.1667, 0.2127], ["C", 0.1667, 0.6667, 0.226], ["C", 0.3333, 0.0, 0.226], ["C", 0.1667, 0.1667, 0.226], ["C", 0.3333, 0.5, 0.226], ["C", 0.5, 0.8333, 0.226], ["C", 0.5, 0.3333, 0.226], ["C", 0.6667, 0.6667, 0.226], ["C", 0.8333, 0.0, 0.226], ["C", 0.6667, 0.1667, 0.226], ["C", 0.8333, 0.5, 0.226], ["C", 0.0, 0.8333, 0.226], ["C", 0.0, 0.3333, 0.226], ["H", 0.1667, 0.6667, 0.2486], ["H", 0.3333, 0.0, 0.2486], ["H", 0.1667, 0.1667, 0.2486], ["H", 0.3333, 0.5, 0.2486], ["H", 0.5, 0.8333, 0.2486], ["H", 0.5, 0.3333, 0.2486], ["H", 0.6667, 0.6667, 0.2486], ["H", 0.8333, 0.0, 0.2486], ["H", 0.6667, 0.1667, 0.2486], ["H", 0.8333, 0.5, 0.2486], ["H", 0.0, 0.8333, 0.2486], ["H", 0.0, 0.3333, 0.2486], ["O", 0.8266, 0.1669, 0.6139], ["Ga", 0.3486, 0.8442, 0.9495], ["O", 0.3138, 0.604, 0.6846], ["Er", 0.1339, 0.1627, 0.6443], ["N", 0.8594, 0.8516, 0.7293], ["N", 0.0506, 0.165, 0.9071], ["Ga", 0.0065, 0.6717, 0.6334], ["Er", 0.4443, 0.4275, 0.8654], ["N", 0.5272, 0.8135, 0.7282], ["Er", 0.3128, 0.9757, 0.6442], ["Ga", 0.9221, 0.1995, 0.7403], ["N", 0.8262, 0.6585, 0.9617], ["Er", 0.1551, 0.4727, 0.8263], ["Er", 0.523, 0.8355, 0.6394], ["N", 0.3372, 0.6709, 0.9619], ["Ga", 0.8194, 0.319, 0.6294], ["O", 0.0217, 0.6086, 0.8965], ["Er", 0.4888, 0.7013, 0.9284], ["Ga", 0.3881, 0.8167, 0.7017], ["Ga", 0.8933, 0.8181, 0.7673], ["N", 0.333, 0.1708, 0.6174], ["O", 0.4616, 0.3949, 0.7221], ["O", 0.8087, 0.8413, 0.7992], ["Er", 0.2875, 0.2953, 0.9285], ["O", 0.3783, 0.8212, 0.9113], ["Er", 0.0074, 0.062, 0.8149], ["O", 0.5105, 0.019, 0.9642], ["N", 0.5533, 0.1987, 0.7173], ["O", 0.6854, 0.838, 0.6133], ["Ga", 0.174, 0.9918, 0.9473], ["O", 0.5841, 0.0265, 0.8637], ["Ga", 0.4295, 0.2416, 0.6956], ["O", 0.4898, 0.5069, 0.7855], ["Er", 0.3708, 0.7305, 0.7655], ["O", 0.6847, 0.365, 0.7685], ["O", 0.9931, 0.9945, 0.6148], ["O", 0.0963, 0.65, 0.8418], ["O", 0.0918, 0.9591, 0.7844], ["O", 0.3039, 0.94, 0.8379], ["O", 0.9516, 0.6794, 0.7724], ["O", 0.3127, 0.5249, 0.7406], ["O", 0.1179, 0.2887, 0.7972], ["O", 0.4361, 0.4972, 0.9082], ["O", 0.9428, 0.4636, 0.965], ["O", 0.1606, 0.6022, 0.787], ["Ga", 0.4922, 0.9676, 0.8297], ["Ga", 0.7201, 0.897, 0.7124], ["Er", 0.9284, 0.4711, 0.7695], ["N", 0.7807, 0.3035, 0.6687], ["Ga", 0.9271, 0.284, 0.6889], ["N", 0.9902, 0.4973, 0.6177], ["Ga", 0.2402, 0.0128, 0.7584], ["O", 0.9883, 0.9759, 0.6746], ["Er", 0.8694, 0.1578, 0.8799], ["O", 0.5531, 0.39, 0.6676], ["N", 0.9863, 0.3935, 0.725], ["O", 0.6489, 0.7789, 0.676], ["O", 0.8184, 0.8532, 0.9065], ["O", 0.6308, 0.5165, 0.8381], ["O", 0.282, 0.1317, 0.6733], ["O", 0.5906, 0.145, 0.8087], ["Er", 0.4919, 0.6027, 0.706], ["Er", 0.7187, 0.249, 0.9464], ["O", 0.0841, 0.1752, 0.737], ["O", 0.1689, 0.3398, 0.6144], ["Ga", 0.6308, 0.3907, 0.7336], ["O", 0.1628, 0.9561, 0.723], ["N", 0.8318, 0.156, 0.9623], ["O", 0.6639, 0.3344, 0.6131], ["O", 0.3376, 0.9173, 0.7708], ["Er", 0.1391, 0.7812, 0.8049], ["O", 0.3415, 0.2534, 0.8288], ["Ga", 0.4993, 0.3401, 0.6292], ["O", 0.4903, 0.8258, 0.806], ["Ga", 0.8212, 0.8252, 0.9462], ["N", 0.4182, 0.206, 0.8825], ["N", 0.3432, 0.6737, 0.6167], ["O", 0.5148, 0.5035, 0.6139], ["Ga", 0.0288, 0.0154, 0.7129], ["N", 0.4735, 0.959, 0.6744], ["O", 0.3768, 0.5558, 0.8408], ["Er", 0.8272, 0.8184, 0.6445], ["O", 0.8412, 0.0957, 0.8332], ["O", 0.0112, 0.3604, 0.8613], ["O", 0.2104, 0.7159, 0.7227], ["O", 0.8839, 0.3979, 0.8138], ["N", 0.9988, 0.9917, 0.9621], ["Ga", 0.2843, 0.0993, 0.8537], ["N", 0.6512, 0.8073, 0.9614], ["Er", 0.0006, 0.6526, 0.9393], ["Ga", 0.998, 0.1662, 0.9466], ["Ga", 0.0144, 0.9754, 0.896], ["O", 0.8006, 0.1776, 0.7704], ["O", 0.0785, 0.0104, 0.8541], ["O", 0.142, 0.7496, 0.665], ["Ga", 0.7485, 0.4604, 0.6771], ["O", 0.387, 0.1963, 0.7681], ["Er", 0.0202, 0.7367, 0.7039], ["N", 0.1693, 0.3297, 0.9616], ["O", 0.7906, 0.5298, 0.7144], ["Ga", 0.177, 0.5252, 0.7165], ["O", 0.8697, 0.6474, 0.6646], ["N", 0.1777, 0.8319, 0.9644], ["Er", 0.2845, 0.3379, 0.7649], ["N", 0.7529, 0.2708, 0.8997], ["O", 0.0866, 0.3103, 0.6699], ["N", 0.1344, 0.9089, 0.9102], ["O", 0.4898, 0.9931, 0.6147], ["N", 0.3393, 0.1713, 0.9606], ["N", 0.7939, 0.1002, 0.7078], ["Er", 0.5623, 0.1141, 0.7615], ["Ga", 0.793, 0.2011, 0.8104], ["Er", 0.1825, 0.5105, 0.6422], ["O", 0.154, 0.833, 0.6127], ["Er", 0.9013, 0.4761, 0.8639], ["O", 0.8515, 0.6803, 0.6126], ["Ga", 0.6344, 0.1229, 0.691], ["Er", 0.5856, 0.6776, 0.8158], ["Ga", 0.5672, 0.1677, 0.8841], ["Er", 0.5421, 0.3477, 0.8055], ["Er", 0.2122, 0.7982, 0.8821]]}, "definitions": "The barrier for holes is the channel's valence edge less the insulator's, and that for electrons is the insulator's conduction edge less the channel's. By our own rule, the glass's valence edge passes over one filled level for every 20 anions, which in oxides usually puts it 0.2 to 0.7 eV under the highest, and with nitrogen can put it further. Its conduction edge passes over up to as many empty levels that are spread over fewer than ten atoms.", "run_times": ["r²SCAN and HSE06 on the channel's crystal in our DFT code (8 atoms): 8 s on 16 vCPUs (Intel Xeon).", "melt, quench and vibrations of the glass with PET-MAD, 6 runs (115 atoms): 1,894 to 1,980 s each on 4 vCPUs (AMD EPYC).", "r²SCAN relaxation of the glass in our DFT code, 6 runs (115 atoms): 188 to 830 s each on 16 vCPUs (AMD EPYC, Intel Xeon).", "levels of the glass in our DFT code, once with HSE06 and twice with dielectric-dependent PBE0, 6 runs (115 atoms): 333 to 628 s each on 16 vCPUs (AMD EPYC, Intel Xeon).", "melt and quench of the insulator on the channel with PET-MAD, 10 runs (289 atoms): 849 to 2,243 s each on 16 vCPUs (AMD EPYC, Intel Xeon).", "r²SCAN relaxation of the stack in our DFT code, 10 runs (385 atoms): 232 to 567 s each on 16 vCPUs (AMD EPYC, Intel Xeon)."]}